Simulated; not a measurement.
{"material": "amorphous Si₄O₅N₂", "defect": "Y in place of Si", "method": "These results are calculated by density functional theory, in the hybrid HSE06 unless a key names another functional. The film is modelled by 6 periodic cells, with no surface, which were chosen from 32 for a low energy, a wide gap and few dangling bonds. First learned NEP potentials quenched them from the melt at about 4 K/ps and a chosen density, with springs against gas molecules, and the learned PET-MAD-S 1.6 annealed those. r²SCAN then aged each by keeping whichever of over 100 local disturbances lowered it, and r²SCAN+rVV10 relaxed it to zero stress. Plain r²SCAN then relaxed its atoms once more. Each site is a random Si atom of a cell. The film only relaxes about the defect, and isn't melted or annealed with it, so an impurity that was there during growth may be bonded otherwise. Our plane-wave PAW DFT code relaxed each charge at fixed volume and spin, first in r²SCAN (500 eV) from distorted starts and from the neighbouring charges' structures, and then in HSE06 (450 eV) from the best of those, at the k-point (¼, ¼, ¼), with Γ too for the band edges. Spin–orbit coupling and zero-point motion are left out. Charged cells have Kumagai and Oba's correction, and vertical levels that of Gake et al., both in our own code, with the film's dielectric constants from perturbation theory in r²SCAN, at Γ in one to three of its cells.", "known_error": "In our tests, mostly on vacancies, H and main-group guests in oxides and nitrides, a site's thermodynamic level in HSE06 moved by 0.05 eV in VASP at the same structures (root mean square), by 0.2 in a cell four times as large, and by 0.2 with 60% more starts, which moved a mean of six sites by 0.1. Most hardly moved, and a few by 1 eV or more. Those starts moved HSE06's vertical levels by 0.4 eV, and formation energies in both HSE06 and r²SCAN by 0.2, apart from two sites in Si₃N₄. Where we compared them, HSE06's gaps of such cells lay from about 1.5 eV under measured ones (SiO₂ and AlN) to about 1 over (Nb₂O₅), so whether a level near an edge is in a real film's gap isn't settled.", "check_against_measurements": "We found no measured level of an identified defect in an amorphous nitride. In HSE06, eleven vertical levels in amorphous oxides were 0.9 eV from measured absorption, photoemission and detrapping energies (root mean square), which misses our bar of 0.6, though an absorption also has the attraction that these leave out. The error in a change was 1.2 eV, against 2.1 for predicting none. HSE06's thermodynamic levels in two silicate glasses failed against redox potentials in melts: under 80% of pairs were in order, and changes were worse than predicting none. A melt compensates each charge and these cells don't, and the errors follow the defect's charge, by about 1 eV for each unit.", "warnings": ["Some of these results are doubtful; see the notes after them."], "definitions": "A level is the Fermi level at which two relaxed charges are equal in energy, whatever barrier lies between them. A vertical level keeps the atoms of its first charge, and has no attraction between electron and hole. Each method's edges are its own highest filled and lowest empty levels of the same cell with nothing added. They can be tail states, and they and the film's own traps can lie on the miscoordinated atoms that a fast quench leaves. U is the level at which a charge gains an electron less that at which it loses one. It is given only at sites where every carrier is on or beside the defect, and the spin on the Y changes in both steps with no bond between anions made or broken, so its mean needn't be the difference of the mean levels. A carrier counts as spread if under about half of it lies in a sphere of 15 atoms' volume. So small a cell can't hold a shallow, hydrogen-like state. A state with no unpaired electron is spin-restricted. Each method has its own state of each charge, which is the lowest that it found, except that one with a spread carrier has to be 0.7 eV lower to count, and one with a carrier trapped elsewhere 0.5 eV. Charges that weren't tried can be lower, as the film itself can trap further carriers. A bond is any contact within 0.45 Å of the covalent radii's sum that no third atom bridges at over 80°. Formation energies have the Fermi level at the method's own valence edge, and exchange atoms with hcp Y and Si. They leave out what the glass itself gained, where undoing the defect shows a gain. If the Y held all the change, its formal valence would be the charge plus 4. An atom's spin or share is that in its Voronoi cell.", "charges_tried": ["0", "−1"], "site": "1 of 6", "place_angstrom": [2.42, 0.09, 1.76], "bonds_of_the_Si_that_was_there_in_r2scan": "O at 1.64, N at 1.73, N at 1.77, N at 1.79 Å", "the_host_cells_atoms_by_number_of_bonds_in_r2scan": {"N": {"3": 20}, "O": {"2": 50}, "Si": {"4": 40}}, "structure_before_relaxing_made_from_the_r2scan_host": {"lattice_angstrom": [[11.574, -0.04, 0.203], [-0.044, 11.236, -0.075], [0.204, -0.074, 11.599]], "positions_angstrom": {"N1": [2.67, 6.9, 1.96], "N2": [1.54, 3.91, 9.04], "N3": [3.67, 4.65, 10.01], "N4": [10.98, 0.37, 2.3], "N5": [0.62, 5.3, 3.11], "N6": [0.27, 7.25, 7.81], "N7": [1.15, 5.14, 0.28], "N8": [6.5, 8.74, 4.16], "N9": [10.29, 5.96, 1.54], "N10": [2.75, 3.07, 4.61], "N11": [1.92, 1.65, 2.44], "N12": [7.87, 10.14, 11.27], "N13": [1.7, 2.28, 6.72], "N14": [1.36, 7.11, 5.52], "N15": [8.42, 1.54, 7.54], "N16": [3.26, 4.47, 2.18], "N17": [1.49, 9.8, 2.0], "N18": [11.43, 2.34, 4.51], "N19": [8.1, 7.32, 2.9], "N20": [2.43, 0.16, 0.03], "O21": [5.03, 6.6, 9.18], "O22": [5.14, 10.23, 11.0], "O23": [9.09, 9.21, 4.62], "O24": [10.49, 8.68, 2.41], "O25": [7.11, 7.86, 7.9], "O26": [2.79, 9.64, 9.6], "O27": [0.71, 4.52, 5.67], "O28": [4.56, 1.7, 6.12], "O29": [4.95, 10.43, 5.58], "O30": [8.1, 6.98, 5.73], "O31": [11.71, 1.29, 11.48], "O32": [6.52, 8.1, 10.41], "O33": [8.93, 1.25, 0.52], "O34": [4.67, 2.24, 2.72], "O35": [6.33, 2.94, 8.44], "O36": [5.36, 6.6, 2.75], "O37": [9.65, 4.29, 3.81], "O38": [0.66, 7.75, 0.39], "O39": [8.67, 1.97, 4.79], "O40": [6.57, 4.82, 10.17], "O41": [9.39, 6.57, 8.12], "O42": [7.19, 5.27, 7.56], "O43": [3.96, 11.08, 2.03], "O44": [6.07, 8.76, 1.37], "O45": [10.72, 8.95, 6.55], "O46": [6.19, 0.11, 3.42], "O47": [8.95, 7.99, 0.44], "O48": [11.11, 3.14, 2.02], "O49": [4.96, 9.07, 8.33], "O50": [9.83, 3.55, 6.44], "O51": [6.29, 0.99, 0.99], "O52": [2.81, 6.11, 7.8], "O53": [3.79, 3.86, 7.25], "O54": [8.78, 3.76, 8.95], "O55": [-0.03, 10.13, 4.14], "O56": [10.63, 6.48, 5.3], "O57": [3.46, 11.07, 7.55], "O58": [9.87, 8.58, 9.67], "O59": [10.29, 10.28, -0.01], "O60": [2.61, 8.63, 7.2], "O61": [1.62, 1.22, 9.22], "O62": [2.36, 2.65, 11.34], "O63": [7.38, 11.01, 5.55], "O64": [10.97, 2.32, 8.45], "O65": [6.02, 0.39, 7.92], "O66": [7.38, 1.24, 10.1], "O67": [10.99, 6.29, 10.4], "O68": [3.18, 8.76, 0.27], "O69": [9.99, 0.11, 6.04], "O70": [4.81, 6.0, 0.34], "Si71": [4.82, 0.29, 6.83], "Si72": [9.46, 7.47, 1.89], "Si73": [10.55, 7.19, 9.12], "Si74": [10.32, 9.93, 5.36], "Si75": [7.99, 6.66, 7.31], "Si76": [7.72, 0.6, 11.55], "Si77": [11.48, 6.28, 0.26], "Si78": [3.31, 2.71, 6.21], "Si79": [10.71, 4.64, 2.61], "Si80": [1.83, 5.39, 1.9], "Si81": [1.97, 8.3, 1.23], "Si82": [9.33, 9.21, 11.08], "Si83": [0.55, 5.83, 4.74], "Si84": [7.03, 1.47, 8.54], "Si85": [4.16, 6.0, 1.83], "Si86": [5.09, 5.49, 10.39], "Si87": [9.56, 2.81, 7.87], "Si88": [7.22, 4.23, 8.8], "Si89": [0.19, 1.89, 2.67], "Si90": [10.39, 0.54, 0.69], "Si91": [3.44, 9.58, 8.15], "Si92": [3.52, 10.02, 10.98], "Si93": [2.18, 4.1, 10.68], "Si94": [6.43, 7.84, 2.67], "Si95": [6.4, 9.29, 11.47], "Si96": [11.45, 9.98, 2.73], "Si97": [1.88, 7.21, 7.16], "Si98": [5.89, 7.92, 8.93], "Si99": [1.03, 2.44, 8.3], "Si100": [5.31, 0.81, 2.28], "Si101": [11.34, 7.48, 6.39], "Si102": [2.99, 4.64, 8.42], "Si103": [8.55, 0.85, 5.99], "Si104": [1.13, 3.0, 5.26], "Si105": [1.7, 1.26, 10.84], "Si106": [8.04, 8.01, 4.49], "Si107": [6.23, 10.35, 4.61], "Si108": [3.19, 2.88, 2.95], "Si109": [9.87, 3.07, 4.88], "Y110": [2.42, 0.09, 1.76]}}, "gap_in_hse06_ev": 5.95, "gap_in_r2scan_ev": 4.99, "levels": [{"charges": "0/−1", "above_valence_edge_in_hse06_ev": 1.19, "below_conduction_edge_in_hse06_ev": 4.76, "above_valence_edge_in_r2scan_ev": 0.7, "notes_on_hse06": ["Here the spin changes on the atoms beside the Y, and hardly on the Y itself."]}], "vertical_levels": [{"from_charge": "0", "to_charge": "−1", "above_valence_edge_in_hse06_ev": 2.37, "below_conduction_edge_in_hse06_ev": 3.58}, {"from_charge": "−1", "to_charge": "0", "above_valence_edge_in_hse06_ev": 0.37, "below_conduction_edge_in_hse06_ev": 5.58}], "states_in_hse06": [{"charge": "0", "unpaired_electrons": 1, "carriers": "on or beside the defect", "lowest_of_the_charges_tried_at_fermi_levels": "below 1.19 eV", "formation_energy_in_r2scan_ev": 1.19, "bonds_of_the_added_Y": "O at 2.05, N at 2.20, N at 2.23, N at 2.28, O at 2.72 Å", "atoms_with_most_spin": [{"atom": "N17", "spin": 0.68, "from_the_added_atom_angstrom": 2.3, "bonds": "Si at 1.73, Si at 1.74, Y at 2.28 Å"}, {"atom": "N20", "spin": 0.21, "from_the_added_atom_angstrom": 2.2, "bonds": "Si at 1.68, Si at 1.69, Y at 2.23 Å"}], "unpaired_electrons_tried_in_either_method": [1], "starts": {"HSE06": 3, "r²SCAN": 8}, "largest_force_ev_per_angstrom": 0.032, "relaxed_positions_of_atoms_that_moved_over_0.15_angstrom": {"N7": [1.06, 5.0, 0.29], "N8": [6.55, 8.86, 4.07], "N11": [1.79, 2.09, 2.49], "N17": [1.3, 9.47, 1.9], "O24": [10.31, 8.67, 2.35], "O29": [5.0, 10.6, 5.43], "O32": [6.61, 8.2, 10.29], "O34": [4.47, 2.05, 2.71], "O36": [5.24, 6.72, 2.8], "O38": [0.58, 7.6, 0.14], "O43": [4.56, 10.79, 2.06], "O44": [6.11, 8.66, 1.26], "O46": [6.53, 0.43, 3.53], "O48": [10.87, 3.14, 2.05], "O51": [6.45, 1.18, 1.01], "O62": [2.5, 2.58, 11.32], "O63": [7.49, 10.95, 5.64], "O67": [10.85, 6.13, 10.35], "O68": [3.12, 8.68, 0.15], "Si77": [11.37, 6.12, 0.19], "Si81": [1.88, 8.11, 0.99], "Si96": [11.3, 9.92, 2.63], "Si100": [5.54, 0.83, 2.31], "Si107": [6.36, 10.48, 4.56], "Y110": [2.63, 0.07, 2.35]}}, {"charge": "−1", "unpaired_electrons": 0, "lowest_of_the_charges_tried_at_fermi_levels": "above 1.19 eV", "formation_energy_in_r2scan_ev": 1.89, "correction_included_in_hse06_ev": 0.18, "bonds_of_the_added_Y": "O at 2.07, N at 2.20, N at 2.21, N at 2.23, O at 2.99, N at 3.03 Å", "unpaired_electrons_tried_in_either_method": [0], "starts": {"HSE06": 1, "r²SCAN": 7}, "largest_force_ev_per_angstrom": 0.02, "relaxed_positions_of_atoms_that_moved_over_0.15_angstrom": {"N1": [2.59, 6.81, 1.84], "N7": [1.05, 5.02, 0.28], "N11": [1.81, 2.06, 2.48], "N17": [1.28, 9.39, 2.1], "N20": [2.51, 0.13, -0.09], "O24": [10.25, 8.7, 2.41], "O26": [2.86, 9.44, 9.57], "O32": [6.65, 8.15, 10.3], "O34": [4.55, 2.11, 2.71], "O36": [5.24, 6.7, 2.79], "O38": [0.6, 7.63, 0.2], "O43": [4.52, 10.81, 2.06], "O46": [6.47, 0.4, 3.57], "O48": [10.89, 3.13, 2.04], "O51": [6.48, 1.13, 1.05], "O67": [10.88, 6.16, 10.35], "Si77": [11.39, 6.17, 0.22], "Si81": [1.85, 8.17, 1.14], "Si100": [5.52, 0.83, 2.33], "Y110": [2.53, -0.01, 2.11]}}], "notes_on_the_results": {"warnings": ["HSE06 often shares a hole between two O in silica, as at five of our six sites of Al there, where spin resonance finds it on one."]}}